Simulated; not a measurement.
{"formula": "MgPt3Zn2", "space_group": "P4/mmm", "property": "optical response and colour of a metal", "method": {"name": "r²SCAN", "program": "dft", "known_error": "In our tests on 21 metals, its reflectance near 633 nm missed the measured one by 4 percentage points in the median, but by 19 to 28 in copper, TiN and AuAl₂, and in an earlier test by 38 in VN."}, "notes": ["The spectrum is that of independent particles, without local fields or spin–orbit coupling. The free electrons' damping isn't calculated, but taken as 0.1 eV. The transitions between bands are smeared by 0.1 eV, and their lifetimes, which would smooth peaks and dips, are left out.", "A reflectance is a flat surface's at normal incidence, and the colour is that of its mirror reflection in daylight. They and ε are means over polarisations. The film is free-standing and has that mean ε, and the sunlight is AM1.5G. The sphere is far smaller than the wavelength, and a value for a range is a mean over photon energy.", "The lowest plasmon is taken as the first energy at which ε₁ rises through zero with an ε₂ under 2, or under 5 if that zero is sharp. The strongest peak of energy loss can lie far higher. Over 8 eV ε₁ often grazes zero, so the plasmon can be many eV wide, and another zero could have counted. Its energy hasn't been tested against measurement."], "values": {"unscreened_plasma_energy_of_free_electrons_eV": 6.9, "least_unscreened_plasma_energy_over_polarisations_eV": 6.7, "polarisation_of_plasmon_and_onset": "none, as they are those of the mean ε", "lowest_plasmon_eV": 14.92, "interband_onset_eV": null, "reflectance_percent": {"450 nm": 53, "550 nm": 58, "633 nm": 61, "650 nm": 61}, "permittivity_at_633_nm": {"ε1": -7.0, "ε2": 16}, "interband_ε2": {"0.5 eV": 16, "0.75 eV": 32, "1 eV": 18, "1.25 eV": 19, "1.5 eV": 20, "2 eV": 15, "3 eV": 11, "5 eV": 6.4}, "plasmonic_quality_−ε1/ε2_at_633_nm": 0.44, "colour_CIELAB": {"L*": 81, "a*": 0, "b*": 5, "C*": 5}, "sunlight_absorbed_by_an_opaque_piece_percent": 34, "daylight_through_a_10_nm_film_percent": 29, "width_of_hyperbolic_range_eV": 0.0, "absorption_of_a_small_sphere_in_water_um2_per_um3": {"400 to 700 nm": 19, "700 to 1350 nm": 5.7}, "mean_interband_ε2_from_800_to_2500_nm": 21}, "structure": {"cell": {"a": 2.896, "c": 10.426}, "sites": [["Mg", "1a", 0, 0, 0], ["Pt", "1d", 0.5, 0.5, 0.5], ["Pt", "2h", 0.5, 0.5, 0.177], ["Zn", "2g", 0, 0, 0.3377]], "relaxed_in": "r²SCAN", "starting_structure": "a calculated one from the Alexandria database"}, "ground_state": {"method": "r²SCAN", "program": "dft", "energy_above_hull_meV_per_atom": 6, "magnetic_order": "none"}, "notes_on_the_results": {"notes": ["The free electrons' plasma energy is 6.90 eV (6.7 across c and 7.3 along c). The mean ε₁ first rises through zero at 4.70 eV, but with an ε₂ of 6.1 that is too damped to count as a plasmon. The lowest zero that is sharp, or has little loss, is the plasmon at 14.92 eV.", "Up to 8 eV, the mean ε₂ of the transitions between bands has a local peak of 34 at 0.7 eV. It is already over 1 at 0.3 eV, the lowest energy that is looked at, so no onset is given. A clear window, in which it stays under 1 just above the plasmon, is looked for only where the plasmon lies under 5 eV.", "At 633 nm, by axis, ε is −2.4 + 17i across c and −16 + 14i along c. Depending on the polarisation, it reflects 54% across c and 75% along c, a contrast of 21 points.", "The absorption of a small sphere of it in water has no strong, clear peak between 0.5 and 5 eV, but rises to 61 μm² per μm³ by 5 eV. The sphere's plasmon needs ε₁ near −3.5 and a small ε₂.", "From 7.25 eV to 7.85 eV, ε₁ is negative for one polarisation and positive for another, and that is the widest of several such stretches. But to count as hyperbolic it has to be larger in size than ε₂ in both, and no such range is 0.05 eV wide. Within that stretch it comes nearest at 7.63 eV, where ε is −0.23 + 3.8i across c and 0.23 + 3.8i along c."]}, "run_times": {"this_property": ["r²SCAN single point with independent-particle optics (6 atoms, 726 k-points, 363-point k-mesh for the optics, 89 bands, k·p interpolation between the k-points): 57 s on 4 vCPUs (AMD EPYC)."]}}